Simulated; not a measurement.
{"formula": "CePd2Al8", "space_group": "C2/m", "property": "Bader charges", "method": {"name": "r²SCAN, with Bader's analysis of the density", "program": "our DFT code", "known_error": "In our tests on over 100 crystals, our DFT code's and VASP's mean charges of an element differed by 0.01 e in the median, and by about 0.3 e at most, in perchlorates, where our DFT code's match a calculation with all the electrons."}, "notes": ["Sites are numbered by element in the order of the structure's list, and are given only where an element's atoms differ by 0.05 e or more.", "A Bader charge is not an oxidation state: in a salt it's usually smaller, and in an alloy it also counts how the atoms share the space.", "Our own script averages the atoms' charges, and gives any maximum of the density on a bond between two like atoms of a non-metal or metalloid to those atoms.", "Electrons between the atoms, as in an electride, count as an atom's unless the density has a maximum there.", "The remaining notes are on the crystal's structure and ground state.", "r²SCAN leaves the 4f electron of trivalent Ce at the Fermi level, which can make an insulator a metal. A partly filled 4f shell has several states in r²SCAN, and a calculation can end in one that is up to 0.1 eV per atom above the lowest.", "r²SCAN can give a metal moments that are too large, or that the real one lacks, and can choose the wrong order."], "caution": "The crystal's structure or ground state is in some doubt; see the notes after the results.", "values": {"mean_charges_e": {"Ce": 1.26, "Pd": -3.41, "Al": 0.69}, "charges_of_unlike_sites_e": {"Al1": 0.84, "Al2": 0.69, "Al3": 1.12, "Al4": 0.12}, "mean_basin_volumes_Å3": {"Ce": 22.0, "Pd": 32.0, "Al": 13.6}}, "structure": {"cell": {"a": 11.534, "b": 4.413, "c": 9.133, "beta": 123.21}, "sites": [["Ce", "2a", 0, 0, 0], ["Pd", "4i", 0.1916, 0, 0.7675], ["Al", "4i", 0.0693, 0, 0.4157], ["Al", "4i", 0.2934, 0, 0.3683], ["Al", "4i", 0.3407, 0, 0.1029], ["Al", "4i", 0.3768, 0, 0.7039]], "relaxed_in": "r²SCAN", "starting_structure": "a calculated one from the Open Quantum Materials Database"}, "ground_state": {"method": "r²SCAN", "program": "our DFT code", "energy_above_hull_meV_per_atom": 0, "magnetic_order": "antiferromagnetic", "kind_of_order_is_decided_in_this_method": false}, "notes_on_the_results": {"notes": ["The remaining notes are on the crystal's structure and ground state.", "The magnetic order is undecided, since the lowest states are too close to rank with confidence."]}, "run_times": {"this_property": ["Our DFT code, r²SCAN single point with Bader charges (22 atoms, 288 k-points, spin-polarised): 1.7 min on 16 vCPUs (AMD EPYC)."]}}